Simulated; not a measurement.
{"material": "amorphous Ta₀.₉Zr₀.₁O₂.₄₅ on GaP", "family": "amorphous insulators on silicon, germanium and other cubic channels", "design": {"channel": "GaP", "host": "Ta", "guest": "Zr", "share": 0.1, "nitrogen": 0}, "what": "one periodic stack of amorphous Ta₀.₉Zr₀.₁O₂.₄₅ and GaP(001), with two interfaces", "formula": "Ga48Ta30Zr3O93P40", "method": "A stack is periodic, with two abrupt interfaces on GaP(001), and has no native oxide, interlayer, hydrogen or fixed charge. Both of the channel's faces end in Ga. The insulator has just enough extra anions to take the electrons of the faces' cut bonds. The insulator was melted and quenched between the faces by the learned potential PET-MAD, with every mass set to 25 u, under restraints that keep the channel whole, its back bonds free of anions, the anions apart and the film unpolarised. Then r²SCAN relaxed it for up to about eight steps at one k-point, with the channel's inner planes held, and lined up the two sides by the potentials at their atoms. The insulator's edges are medians over 6 cells of the glass alone, which PET-MAD quenched and r²SCAN relaxed. They are from PBE0 with 1/ε∞ of exact exchange, in one snapshot of PET-MAD's zero-point and 300 K vibrations. The channel's edges are HSE06's at r²SCAN's lattice, with the valence edge raised as spin–orbit coupling raises r²SCAN's. The code is our DFT code, but for the channel's lattice and spin–orbit shift and the glass's ε∞, which are VASP's.", "check_against_measurements": {"summary": "This method failed its check, against internal photoemission from one group on 12 channels and photoemission from seven groups on silicon. Between channels, a change in the insulator's conduction edge over the channel's valence edge was 0.68 eV off (root mean square), where 0.5 was allowed and predicting no change gives 0.70. A change of insulator was 0.69 eV off for electrons, against 0.64, and 0.87 for holes, against 0.92. Without silica, both were about twice as far off as predicting no change. Against internal photoemission, the conduction edges of insulators other than silica lay 0.5 eV too low on silicon, on average, and 0.5 eV too high on germanium. Barriers for holes were 0.7 eV too high on average, and Al₂O₃'s and HfO₂'s on silicon 0.9 to 2.3 eV too high. Nine of the alloy channels weren't compared, SiGe among them. The channel's gap, which the barrier for electrons subtracts, is unchecked, as are the density, the permittivity and the bonds.", "properties": {}}, "caveats": ["The potential feels no long-range field, and it sets where the ions near the interface end up, and so the interface's dipole. Melting eight pairs again in r²SCAN moved their mean barriers by up to 0.7 eV, and the standard errors leave that out.", "A stack has a gap if r²SCAN gives it over 0.3 eV at its one k-point. The others are averaged in, and the mean is unsound if they are the majority.", "By our own rule, a cell is partly crystallised if its cations' strongest Bragg peak is over half a perfect crystal's. Glassy ones have 0.15 to 0.4 of it, and some lie between.", "The hybrid's gaps of these glasses can miss those of real films by about 2 eV either way. Silica's is 9.9 eV against a measured 8.9 (Afanas'ev and Stesmans, 2000)."], "this_stack": {"electron_barrier_ev": 0.921, "hole_barrier_ev": 2.466, "r2scan_gap_at_one_k_point_ev": 2.247}, "mean_of_all_stacks": {"electron_barrier_ev": 0.647, "hole_barrier_ev": 2.74, "percent_with_a_gap": 100.0}, "partly_crystallised": false, "strongest_bragg_peak_of_the_cations": 0.267, "mean_atom_of_the_channel_faces": {"bonds_to_insulator_anions": 2.0, "bonds_to_insulator_cations": 0.062, "bonds_along_the_face": 0.0, "share_with_under_four_bonds": 0.0}, "largest_force_left_ev_angstrom": 0.105, "quench_ps": 13.8, "structure_from_learned_potential": {"lattice_angstrom": [[10.9, 0.0, 0.0], [0.0, 10.9, 0.0], [0.0, 0.0, 32.479]], "sites_fractional": [["Ga", 0.98, 0.9769, 0.4164], ["Ga", 0.2382, 0.2733, 0.4225], ["Ga", 0.9895, 0.5467, 0.4217], ["Ga", 0.228, 0.7226, 0.4197], ["Ga", 0.5171, 0.0369, 0.4221], ["Ga", 0.7562, 0.2357, 0.4224], ["Ga", 0.5258, 0.519, 0.4193], ["Ga", 0.7485, 0.7663, 0.4035], ["P", 0.1084, 0.3892, 0.3808], ["P", 0.3661, 0.1359, 0.3822], ["P", 0.1311, 0.8744, 0.379], ["P", 0.3756, 0.6199, 0.3794], ["P", 0.635, 0.3731, 0.3807], ["P", 0.8773, 0.1221, 0.3766], ["P", 0.6091, 0.8945, 0.3751], ["P", 0.8747, 0.6336, 0.3696], ["Ga", 0.002, 0.2534, 0.3367], ["Ga", 0.2536, 0.0036, 0.3372], ["Ga", 0.008, 0.7568, 0.3335], ["Ga", 0.2466, 0.497, 0.3371], ["Ga", 0.4999, 0.2525, 0.338], ["Ga", 0.7497, 0.0035, 0.3342], ["Ga", 0.4943, 0.75, 0.3362], ["Ga", 0.7491, 0.4965, 0.3346], ["P", 0.125, 0.125, 0.2937], ["P", 0.375, 0.375, 0.2937], ["P", 0.125, 0.625, 0.2937], ["P", 0.375, 0.875, 0.2937], ["P", 0.625, 0.125, 0.2937], ["P", 0.875, 0.375, 0.2937], ["P", 0.625, 0.625, 0.2937], ["P", 0.875, 0.875, 0.2937], ["Ga", 0.0, 0.0, 0.2517], ["Ga", 0.25, 0.25, 0.2517], ["Ga", 0.0, 0.5, 0.2517], ["Ga", 0.25, 0.75, 0.2517], ["Ga", 0.5, 0.0, 0.2517], ["Ga", 0.75, 0.25, 0.2517], ["Ga", 0.5, 0.5, 0.2517], ["Ga", 0.75, 0.75, 0.2517], ["P", 0.125, 0.375, 0.2098], ["P", 0.375, 0.125, 0.2098], ["P", 0.125, 0.875, 0.2098], ["P", 0.375, 0.625, 0.2098], ["P", 0.625, 0.375, 0.2098], ["P", 0.875, 0.125, 0.2098], ["P", 0.625, 0.875, 0.2098], ["P", 0.875, 0.625, 0.2098], ["Ga", 0.0, 0.25, 0.1678], ["Ga", 0.25, 0.0, 0.1678], ["Ga", 0.0, 0.75, 0.1678], ["Ga", 0.25, 0.5, 0.1678], ["Ga", 0.5, 0.25, 0.1678], ["Ga", 0.75, 0.0, 0.1678], ["Ga", 0.5, 0.75, 0.1678], ["Ga", 0.75, 0.5, 0.1678], ["P", 0.125, 0.125, 0.1259], ["P", 0.375, 0.375, 0.1259], ["P", 0.125, 0.625, 0.1259], ["P", 0.375, 0.875, 0.1259], ["P", 0.625, 0.125, 0.1259], ["P", 0.875, 0.375, 0.1259], ["P", 0.625, 0.625, 0.1259], ["P", 0.875, 0.875, 0.1259], ["Ga", 0.9942, 0.9954, 0.0786], ["Ga", 0.2517, 0.2478, 0.0859], ["Ga", 0.9954, 0.4989, 0.0822], ["Ga", 0.2461, 0.7578, 0.0843], ["Ga", 0.4992, 0.9999, 0.083], ["Ga", 0.7512, 0.2478, 0.0821], ["Ga", 0.5012, 0.4991, 0.0844], ["Ga", 0.7575, 0.7442, 0.0811], ["P", 0.1194, 0.3625, 0.0459], ["P", 0.369, 0.1251, 0.0423], ["P", 0.1233, 0.8612, 0.0364], ["P", 0.3707, 0.6272, 0.0458], ["P", 0.6262, 0.3763, 0.0406], ["P", 0.861, 0.1233, 0.0351], ["P", 0.6253, 0.87, 0.0417], ["P", 0.8794, 0.6154, 0.0324], ["Ga", 0.0131, 0.2364, 0.9977], ["Ga", 0.2199, 0.0233, 0.9996], ["Ga", 0.048, 0.6952, 0.9894], ["Ga", 0.2432, 0.4941, 0.0097], ["Ga", 0.4777, 0.2685, 0.0035], ["Ga", 0.7315, 0.991, 0.9929], ["Ga", 0.5108, 0.7267, 0.0045], ["Ga", 0.7271, 0.5046, 0.992], ["Ta", 0.7168, 0.6014, 0.4836], ["O", 0.1323, 0.203, 0.6961], ["O", 0.7666, 0.6852, 0.9108], ["O", 0.0839, 0.2761, 0.782], ["O", 0.4817, 0.9966, 0.4778], ["O", 0.3243, 0.5982, 0.7463], ["O", 0.5167, 0.8677, 0.7186], ["O", 0.3543, 0.8484, 0.8024], ["O", 0.9759, 0.5145, 0.8039], ["O", 0.8432, 0.9567, 0.8743], ["O", 0.9764, 0.3476, 0.9548], ["Ta", 0.8656, 0.9066, 0.4966], ["O", 0.9453, 0.8484, 0.5432], ["O", 0.4907, 0.3604, 0.8761], ["Ta", 0.4708, 0.9507, 0.9315], ["O", 0.767, 0.1517, 0.7267], ["Ta", 0.3093, 0.727, 0.5195], ["O", 0.0621, 0.4232, 0.5179], ["Ta", 0.0414, 0.7587, 0.5847], ["O", 0.446, 0.7075, 0.8663], ["O", 0.8581, 0.86, 0.4352], ["O", 0.3184, 0.3527, 0.7454], ["O", 0.6207, 0.6294, 0.9731], ["Ta", 0.4057, 0.5336, 0.8554], ["O", 0.8101, 0.4843, 0.6955], ["Ta", 0.587, 0.0856, 0.5108], ["O", 0.6017, 0.3671, 0.7368], ["O", 0.7468, 0.1873, 0.5905], ["O", 0.8408, 0.4275, 0.5969], ["O", 0.5979, 0.0309, 0.9589], ["Ta", 0.7441, 0.0708, 0.8491], ["O", 0.0859, 0.8615, 0.6258], ["Ta", 0.9018, 0.522, 0.7423], ["O", 0.7421, 0.8197, 0.6925], ["O", 0.2485, 0.6266, 0.8288], ["Ta", 0.9142, 0.2535, 0.6063], ["O", 0.1763, 0.8005, 0.5429], ["O", 0.7554, 0.029, 0.5099], ["O", 0.1252, 0.603, 0.5822], ["Ta", 0.8006, 0.9793, 0.7091], ["O", 0.5322, 0.245, 0.5166], ["O", 0.0112, 0.1151, 0.6204], ["O", 0.728, 0.0436, 0.6582], ["Ta", 0.0048, 0.2757, 0.4964], ["O", 0.4577, 0.4867, 0.8028], ["O", 0.3295, 0.9877, 0.9584], ["Ta", 0.2595, 0.7347, 0.77], ["O", 0.9529, 0.2051, 0.5446], ["O", 0.101, 0.1126, 0.977], ["O", 0.378, 0.4098, 0.9881], ["Ta", 0.4653, 0.4765, 0.7426], ["O", 0.7911, 0.3938, 0.8515], ["Ta", 0.3829, 0.3765, 0.9281], ["O", 0.7493, 0.9213, 0.7606], ["O", 0.5587, 0.5017, 0.4774], ["Ta", 0.0878, 0.3935, 0.9147], ["O", 0.6386, 0.1367, 0.4468], ["Zr", 0.9357, 0.3197, 0.8195], ["O", 0.7142, 0.5588, 0.5409], ["Ta", 0.1553, 0.328, 0.7342], ["O", 0.7201, 0.4251, 0.9405], ["O", 0.1096, 0.6344, 0.4448], ["O", 0.8441, 0.1585, 0.8144], ["O", 0.6215, 0.2731, 0.6626], ["Zr", 0.4115, 0.3861, 0.5035], ["O", 0.9706, 0.9748, 0.7027], ["Ta", 0.066, 0.6345, 0.8355], ["O", 0.6076, 0.5479, 0.8715], ["O", 0.1434, 0.5633, 0.9706], ["O", 0.0922, 0.7212, 0.7797], ["O", 0.9759, 0.7606, 0.8575], ["Ta", 0.1785, 0.4384, 0.5682], ["O", 0.9881, 0.0068, 0.4726], ["Ta", 0.8791, 0.8143, 0.9107], ["O", 0.8446, 0.3666, 0.7602], ["O", 0.5941, 0.7763, 0.7988], ["O", 0.7474, 0.766, 0.4958], ["O", 0.6013, 0.8442, 0.8918], ["O", 0.6035, 0.0059, 0.8255], ["O", 0.6921, 0.1932, 0.8854], ["O", 0.318, 0.5557, 0.5226], ["O", 0.4057, 0.7768, 0.634], ["Ta", 0.6641, 0.7641, 0.7436], ["O", 0.0342, 0.2969, 0.8716], ["Ta", 0.5864, 0.674, 0.9127], ["O", 0.3622, 0.3652, 0.447], ["O", 0.2859, 0.0139, 0.6683], ["Ta", 0.5237, 0.8487, 0.5968], ["O", 0.0736, 0.3486, 0.6002], ["O", 0.1346, 0.2168, 0.4633], ["O", 0.0554, 0.5429, 0.885], ["Ta", 0.4957, 0.8636, 0.8373], ["O", 0.4682, 0.7824, 0.951], ["O", 0.495, 0.2551, 0.9464], ["O", 0.5125, 0.9791, 0.6384], ["O", 0.8179, 0.9033, 0.9552], ["O", 0.0645, 0.4768, 0.7222], ["Ta", 0.3893, 0.8823, 0.6814], ["Ta", 0.4712, 0.3936, 0.6314], ["O", 0.8662, 0.2752, 0.6614], ["O", 0.2236, 0.3085, 0.9378], ["Ta", 0.6683, 0.3723, 0.8894], ["Zr", 0.101, 0.0363, 0.665], ["O", 0.4748, 0.2322, 0.6081], ["O", 0.8591, 0.5412, 0.462], ["O", 0.8913, 0.679, 0.6016], ["O", 0.4278, 0.4425, 0.6832], ["O", 0.2764, 0.4367, 0.8783], ["O", 0.5688, 0.0103, 0.565], ["O", 0.4168, 0.9802, 0.8771], ["O", 0.3177, 0.7744, 0.4654], ["O", 0.4372, 0.547, 0.9215], ["O", 0.8113, 0.6636, 0.7551], ["O", 0.4465, 0.7919, 0.5468], ["Ta", 0.6192, 0.1316, 0.6244], ["Ta", 0.7538, 0.5699, 0.5961], ["O", 0.5671, 0.6167, 0.7314], ["O", 0.016, 0.7654, 0.9397], ["O", 0.6457, 0.6523, 0.43], ["O", 0.5985, 0.5006, 0.6161], ["O", 0.8667, 0.2883, 0.4619], ["O", 0.2741, 0.3228, 0.5358], ["Ta", 0.7449, 0.3095, 0.707], ["O", 0.2661, 0.821, 0.7181], ["O", 0.6525, 0.7471, 0.6007], ["O", 0.3312, 0.4467, 0.6027]]}, "structure_after_r2scan": {"lattice_angstrom": [[10.9, 0.0, 0.0], [0.0, 10.9, 0.0], [0.0, 0.0, 32.479]], "sites_fractional": [["Ga", 0.9834, 0.9751, 0.4178], ["Ga", 0.2424, 0.273, 0.4238], ["Ga", 0.9965, 0.5482, 0.422], ["Ga", 0.2326, 0.7242, 0.4194], ["Ga", 0.5193, 0.036, 0.4238], ["Ga", 0.7602, 0.2368, 0.4243], ["Ga", 0.5298, 0.5199, 0.4205], ["Ga", 0.7518, 0.7675, 0.4049], ["P", 0.1116, 0.389, 0.3818], ["P", 0.3682, 0.135, 0.3833], ["P", 0.1324, 0.8744, 0.3791], ["P", 0.3793, 0.6196, 0.3797], ["P", 0.6379, 0.3732, 0.3818], ["P", 0.8796, 0.122, 0.3782], ["P", 0.6112, 0.895, 0.3763], ["P", 0.8772, 0.6339, 0.3703], ["Ga", 0.0028, 0.2538, 0.3371], ["Ga", 0.2544, 0.0041, 0.3372], ["Ga", 0.0088, 0.7575, 0.3334], ["Ga", 0.2484, 0.4978, 0.3371], ["Ga", 0.5012, 0.2529, 0.3384], ["Ga", 0.7511, 0.0046, 0.3348], ["Ga", 0.4963, 0.751, 0.3363], ["Ga", 0.7503, 0.4974, 0.3349], ["P", 0.125, 0.125, 0.2937], ["P", 0.375, 0.375, 0.2937], ["P", 0.125, 0.625, 0.2937], ["P", 0.375, 0.875, 0.2937], ["P", 0.625, 0.125, 0.2937], ["P", 0.875, 0.375, 0.2937], ["P", 0.625, 0.625, 0.2937], ["P", 0.875, 0.875, 0.2937], ["Ga", 0.0, 0.0, 0.2517], ["Ga", 0.25, 0.25, 0.2517], ["Ga", 0.0, 0.5, 0.2517], ["Ga", 0.25, 0.75, 0.2517], ["Ga", 0.5, 0.0, 0.2517], ["Ga", 0.75, 0.25, 0.2517], ["Ga", 0.5, 0.5, 0.2517], ["Ga", 0.75, 0.75, 0.2517], ["P", 0.125, 0.375, 0.2098], ["P", 0.375, 0.125, 0.2098], ["P", 0.125, 0.875, 0.2098], ["P", 0.375, 0.625, 0.2098], ["P", 0.625, 0.375, 0.2098], ["P", 0.875, 0.125, 0.2098], ["P", 0.625, 0.875, 0.2098], ["P", 0.875, 0.625, 0.2098], ["Ga", 0.0, 0.25, 0.1678], ["Ga", 0.25, 0.0, 0.1678], ["Ga", 0.0, 0.75, 0.1678], ["Ga", 0.25, 0.5, 0.1678], ["Ga", 0.5, 0.25, 0.1678], ["Ga", 0.75, 0.0, 0.1678], ["Ga", 0.5, 0.75, 0.1678], ["Ga", 0.75, 0.5, 0.1678], ["P", 0.125, 0.125, 0.1259], ["P", 0.375, 0.375, 0.1259], ["P", 0.125, 0.625, 0.1259], ["P", 0.375, 0.875, 0.1259], ["P", 0.625, 0.125, 0.1259], ["P", 0.875, 0.375, 0.1259], ["P", 0.625, 0.625, 0.1259], ["P", 0.875, 0.875, 0.1259], ["Ga", 0.9956, 0.9949, 0.0786], ["Ga", 0.2518, 0.2473, 0.0862], ["Ga", 0.9962, 0.4985, 0.0823], ["Ga", 0.2463, 0.757, 0.0846], ["Ga", 0.5002, 0.9986, 0.0837], ["Ga", 0.7528, 0.2464, 0.0824], ["Ga", 0.502, 0.4984, 0.0845], ["Ga", 0.7588, 0.7428, 0.0813], ["P", 0.1213, 0.3629, 0.0459], ["P", 0.3694, 0.1227, 0.0432], ["P", 0.1244, 0.8604, 0.0364], ["P", 0.3718, 0.6276, 0.0462], ["P", 0.6273, 0.3741, 0.0412], ["P", 0.864, 0.1231, 0.0354], ["P", 0.626, 0.8693, 0.0429], ["P", 0.8808, 0.6146, 0.0325], ["Ga", 0.0165, 0.2369, 0.9976], ["Ga", 0.2228, 0.022, 0.0001], ["Ga", 0.0505, 0.6938, 0.9899], ["Ga", 0.2469, 0.4939, 0.0098], ["Ga", 0.4786, 0.2652, 0.0048], ["Ga", 0.735, 0.9881, 0.9945], ["Ga", 0.5125, 0.7268, 0.0052], ["Ga", 0.7282, 0.5017, 0.9927], ["Ta", 0.7246, 0.5998, 0.4841], ["O", 0.1389, 0.1959, 0.6991], ["O", 0.771, 0.6798, 0.9135], ["O", 0.0925, 0.2756, 0.7841], ["O", 0.4863, 0.9965, 0.4802], ["O", 0.3305, 0.5926, 0.7482], ["O", 0.5245, 0.8625, 0.7199], ["O", 0.3646, 0.844, 0.8022], ["O", 0.9814, 0.5139, 0.8051], ["O", 0.8476, 0.9615, 0.8796], ["O", 0.9796, 0.3512, 0.9558], ["Ta", 0.8728, 0.9046, 0.4984], ["O", 0.9492, 0.8483, 0.5462], ["O", 0.4924, 0.3593, 0.8777], ["Ta", 0.4753, 0.9504, 0.9321], ["O", 0.7781, 0.1483, 0.7282], ["Ta", 0.3146, 0.7277, 0.5185], ["O", 0.0672, 0.4271, 0.5214], ["Ta", 0.0485, 0.7567, 0.5862], ["O", 0.4511, 0.7067, 0.8676], ["O", 0.8607, 0.86, 0.4369], ["O", 0.3261, 0.348, 0.7473], ["O", 0.6217, 0.6272, 0.9746], ["Ta", 0.406, 0.5339, 0.8566], ["O", 0.8154, 0.4795, 0.6972], ["Ta", 0.5949, 0.0867, 0.5111], ["O", 0.6091, 0.3617, 0.7394], ["O", 0.7588, 0.1851, 0.5928], ["O", 0.8521, 0.4247, 0.5981], ["O", 0.6031, 0.0274, 0.9601], ["Ta", 0.7504, 0.0707, 0.8513], ["O", 0.0947, 0.8581, 0.6276], ["Ta", 0.9096, 0.5184, 0.7432], ["O", 0.7505, 0.8152, 0.6935], ["O", 0.2537, 0.6244, 0.8301], ["Ta", 0.9254, 0.2515, 0.6078], ["O", 0.178, 0.7929, 0.5424], ["O", 0.7629, 0.0286, 0.5106], ["O", 0.1352, 0.6019, 0.5857], ["Ta", 0.8089, 0.9759, 0.7096], ["O", 0.5402, 0.2456, 0.519], ["O", 0.0214, 0.113, 0.6224], ["O", 0.7338, 0.0405, 0.6594], ["Ta", 0.0097, 0.2805, 0.4981], ["O", 0.4627, 0.4828, 0.8049], ["O", 0.3347, 0.9856, 0.9596], ["Ta", 0.2676, 0.7326, 0.77], ["O", 0.9639, 0.2063, 0.5463], ["O", 0.1012, 0.1091, 0.9782], ["O", 0.3856, 0.4117, 0.9894], ["Ta", 0.4728, 0.4706, 0.7447], ["O", 0.797, 0.3935, 0.8523], ["Ta", 0.3866, 0.3745, 0.9297], ["O", 0.7552, 0.9195, 0.7613], ["O", 0.5636, 0.5012, 0.4784], ["Ta", 0.0934, 0.4, 0.9164], ["O", 0.6413, 0.137, 0.4486], ["Zr", 0.9435, 0.3184, 0.821], ["O", 0.7221, 0.5478, 0.541], ["Ta", 0.163, 0.3237, 0.7358], ["O", 0.7186, 0.4207, 0.9413], ["O", 0.1159, 0.6361, 0.4457], ["O", 0.8541, 0.1568, 0.8174], ["O", 0.6299, 0.2669, 0.6645], ["Zr", 0.4185, 0.3865, 0.5047], ["O", 0.979, 0.9693, 0.704], ["Ta", 0.068, 0.6373, 0.8359], ["O", 0.6118, 0.5467, 0.8725], ["O", 0.1452, 0.5613, 0.9706], ["O", 0.1003, 0.724, 0.781], ["O", 0.9732, 0.7596, 0.858], ["Ta", 0.1867, 0.4381, 0.5701], ["O", 0.9984, 0.9993, 0.4742], ["Ta", 0.8815, 0.8121, 0.9127], ["O", 0.852, 0.3642, 0.7617], ["O", 0.6066, 0.7719, 0.8008], ["O", 0.7555, 0.7626, 0.4981], ["O", 0.6083, 0.8413, 0.8929], ["O", 0.6123, 0.0033, 0.8267], ["O", 0.6921, 0.1935, 0.8863], ["O", 0.3261, 0.5572, 0.5238], ["O", 0.4184, 0.7709, 0.6348], ["Ta", 0.6723, 0.7606, 0.7448], ["O", 0.041, 0.3013, 0.8734], ["Ta", 0.5909, 0.6718, 0.9141], ["O", 0.3669, 0.3626, 0.4488], ["O", 0.2955, 0.01, 0.67], ["Ta", 0.5326, 0.8456, 0.5963], ["O", 0.0863, 0.3468, 0.6033], ["O", 0.1377, 0.2203, 0.4653], ["O", 0.0615, 0.5483, 0.8859], ["Ta", 0.5046, 0.8614, 0.8379], ["O", 0.4726, 0.782, 0.9517], ["O", 0.4901, 0.2458, 0.9479], ["O", 0.5204, 0.9736, 0.6394], ["O", 0.8216, 0.8926, 0.9592], ["O", 0.0722, 0.4719, 0.7236], ["Ta", 0.4001, 0.8778, 0.6814], ["Ta", 0.4814, 0.3913, 0.633], ["O", 0.8753, 0.2735, 0.6628], ["O", 0.2255, 0.312, 0.941], ["Ta", 0.6715, 0.3738, 0.8893], ["Zr", 0.1106, 0.0307, 0.6665], ["O", 0.4831, 0.2292, 0.6102], ["O", 0.8682, 0.5428, 0.4629], ["O", 0.8998, 0.6741, 0.6032], ["O", 0.4378, 0.438, 0.6851], ["O", 0.2775, 0.4379, 0.8812], ["O", 0.5814, 0.0117, 0.5671], ["O", 0.4236, 0.9763, 0.8773], ["O", 0.3245, 0.7758, 0.4647], ["O", 0.4418, 0.546, 0.9226], ["O", 0.8191, 0.6607, 0.7563], ["O", 0.4472, 0.797, 0.5475], ["Ta", 0.6269, 0.1265, 0.6241], ["Ta", 0.7626, 0.5655, 0.5957], ["O", 0.5731, 0.6125, 0.7347], ["O", 0.0219, 0.7657, 0.94], ["O", 0.6501, 0.6527, 0.4316], ["O", 0.6108, 0.497, 0.6185], ["O", 0.869, 0.2897, 0.4646], ["O", 0.2814, 0.3231, 0.5375], ["Ta", 0.7517, 0.3052, 0.7079], ["O", 0.2749, 0.8145, 0.7177], ["O", 0.6604, 0.7418, 0.5988], ["O", 0.3424, 0.4456, 0.6044]]}, "definitions": "The barrier for holes is the channel's valence edge less the insulator's, and that for electrons is the insulator's conduction edge less the channel's. By our own rule, the glass's valence edge passes over one filled level for every 20 anions, which in oxides usually puts it 0.2 to 0.7 eV under the highest, and with nitrogen can put it further. Its conduction edge passes over up to as many empty levels that are spread over fewer than ten atoms.", "run_times": ["r²SCAN and HSE06 on the channel's crystal in our DFT code (8 atoms): 15 s on 16 vCPUs (AMD EPYC).", "melt, quench and vibrations of the glass with PET-MAD, 6 runs (100 atoms): 765 to 1,054 s each on 4 vCPUs (Intel Xeon).", "r²SCAN relaxation of the glass in our DFT code, 6 runs (100 atoms): 142 to 385 s each on 16 vCPUs (AMD EPYC, Intel Xeon).", "levels of the glass in our DFT code, once with HSE06 and twice with dielectric-dependent PBE0, 6 runs (100 atoms): 244 to 753 s each on 16 vCPUs (AMD EPYC, Intel Xeon).", "melt and quench of the insulator on the channel with PET-MAD, 10 runs (214 atoms): 816 to 1,119 s each on 16 vCPUs (AMD EPYC, Intel Xeon).", "r²SCAN relaxation of the stack in our DFT code, 10 runs (214 atoms): 151 to 403 s each on 16 vCPUs (AMD EPYC, Intel Xeon)."]}